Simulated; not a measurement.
{"series": "Loss of X from GeMe2X2 as a radical, in the gas", "what_changes": "the ligand X", "about": "These values are gathered from the members' own records, and the series may have further members that aren't given here. A pair of members is compared in the methods that have both. The methods disagree on it if two put it in opposite orders, each by more than any stated margin, and it's otherwise too close to tell if one is within that margin. Signs are counted likewise. A percentage is null where the mean size is within the margin. Agreement between methods doesn't show that they're right.", "quantities": [{"quantity": "the reaction's enthalpy at 298 K, in kJ/mol", "methods_and_checks": ["Single points, in Gaussian bases, on PBE0-D3(BJ) structures, with shared vibrational and spin–orbit terms. CCSD(T) is in a triple-zeta basis, with MP2's correction to quadruple zeta. A member may never have been made. The check that follows covers only the members that are marked as within it. On 36 measured main-group bond enthalpies (nearly all to H, halogens or alkyls, and none of them to Ga or In), ωB97M-V is off by a mean of 10 kJ/mol (3.1%), and passes the marks that were set beforehand."], "members": [{"member": "GeH2Me2 (X = H)", "note": "It's within the check.", "ωB97M-V": 354.2, "PBE0-D3(BJ)": 343.6, "r²SCAN-D4": 345.4, "ωB97M(2)": 359.4, "CCSD(T)": 360.4}, {"member": "GeMe2F2 (X = F)", "note": "It's within the check.", "ωB97M-V": 554.5, "PBE0-D3(BJ)": 541.8, "r²SCAN-D4": 550.1, "ωB97M(2)": 559.8, "CCSD(T)": 561.2}, {"member": "GeMe2Cl2 (X = Cl)", "note": "It's within the check.", "ωB97M-V": 416.3, "PBE0-D3(BJ)": 412.3, "r²SCAN-D4": 410.8, "ωB97M(2)": 420.3, "CCSD(T)": 415.1}, {"member": "GeMe2(NH2)2 (X = NH2, amido)", "ωB97M-V": 364.2, "PBE0-D3(BJ)": 352.1, "r²SCAN-D4": 339.5, "ωB97M(2)": 373.2, "CCSD(T)": 369.0}, {"member": "GeMe2(NMe2)2 (X = NMe2, dimethylamido)", "ωB97M-V": 305.8, "PBE0-D3(BJ)": 289.9, "r²SCAN-D4": 272.1, "ωB97M(2)": 316.3, "CCSD(T)": 316.4}, {"member": "GeMe2(OH)2 (X = OH, hydroxo)", "ωB97M-V": 447.5, "PBE0-D3(BJ)": 435.0, "r²SCAN-D4": 433.1, "ωB97M(2)": 457.2, "CCSD(T)": 456.2}, {"member": "GeMe2(OMe)2 (X = OMe, methoxo)", "ωB97M-V": 388.1, "PBE0-D3(BJ)": 370.9, "r²SCAN-D4": 365.1, "ωB97M(2)": 400.8, "CCSD(T)": 405.2}], "agreement": {"margin": 4.0, "all methods": {"on_each_member's_sign": {"agree": 7, "disagree": 0}, "on_each_pair's_order": {"agree": 20, "disagree": 1}}, "PBE0-D3(BJ) against ωB97M-V": {"on_each_member's_sign": {"agree": 7, "disagree": 0}, "on_each_pair's_order": {"agree": 21, "disagree": 0}, "mean_difference": -12.1, "mean_absolute_difference_as_percent_of_the_mean_size": 3.0, "mean_absolute_difference_in_changes_between_members_as_percent_of_their_mean_size": 5.2}, "r²SCAN-D4 against ωB97M-V": {"on_each_member's_sign": {"agree": 7, "disagree": 0}, "on_each_pair's_order": {"agree": 20, "disagree": 1}, "mean_difference": -16.4, "mean_absolute_difference_as_percent_of_the_mean_size": 4.0, "mean_absolute_difference_in_changes_between_members_as_percent_of_their_mean_size": 14.3}, "ωB97M(2) against ωB97M-V": {"on_each_member's_sign": {"agree": 7, "disagree": 0}, "on_each_pair's_order": {"agree": 21, "disagree": 0}, "mean_difference": 8.06, "mean_absolute_difference_as_percent_of_the_mean_size": 2.0, "mean_absolute_difference_in_changes_between_members_as_percent_of_their_mean_size": 4.2}, "CCSD(T) against ωB97M-V": {"on_each_member's_sign": {"agree": 7, "disagree": 0}, "on_each_pair's_order": {"agree": 21, "disagree": 0}, "mean_difference": 7.56, "mean_absolute_difference_as_percent_of_the_mean_size": 2.0, "mean_absolute_difference_in_changes_between_members_as_percent_of_their_mean_size": 7.0}}}, {"quantity": "the length of the bond that breaks, in Å", "methods_and_checks": ["Relaxed in PBE0-D3(BJ), in the DFT code. On 33 measured gas-phase bond lengths, PBE0-D3(BJ) is off by a mean of 0.009 Å (0.5%), and passes the marks that were set beforehand."], "members": [{"member": "GeH2Me2 (X = H)", "PBE0-D3(BJ)": 1.535}, {"member": "GeMe2F2 (X = F)", "PBE0-D3(BJ)": 1.733}, {"member": "GeMe2Cl2 (X = Cl)", "PBE0-D3(BJ)": 2.157}, {"member": "GeMe2(NH2)2 (X = NH2, amido)", "PBE0-D3(BJ)": 1.848}, {"member": "GeMe2(NMe2)2 (X = NMe2, dimethylamido)", "PBE0-D3(BJ)": 1.839}, {"member": "GeMe2(OH)2 (X = OH, hydroxo)", "PBE0-D3(BJ)": 1.782}, {"member": "GeMe2(OMe)2 (X = OMe, methoxo)", "PBE0-D3(BJ)": 1.78}]}]}